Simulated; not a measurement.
{"formula": "NaVMo2O8", "space_group": "C2/m", "property": "refractive index and optical absorption", "method": {"name": "r²SCAN+U by independent particles, moved to HSE06's gap, without excitons, local fields, phonons or spin–orbit coupling", "program": "dft", "known_error": "We have no test on magnets, and in our tests on 54 other crystals with direct gaps over 1.2 eV, it missed the refractive index measured below the gap by 3% on average."}, "notes": ["In a magnet one shift for all transitions is crude, and those within an ion's own shell, which colour many such crystals, are missing.", "HSE06 can hold up moments and open a false gap in a compound that is really a metal, as many with one d electron or a mixed valence are.", "The onsets share the error of HSE06's gap. In our tests on seven magnetic oxides of Ti or V, HSE06's gap was 0.9 to 2.2 eV wider than the measured one.", "Coordinates of k are in the reciprocal axes of the conventional cell.", "The remaining notes are on the crystal's structure and ground state.", "In our tests on oxides, the gap in r²SCAN with a U missed measured ones by 0.5 eV on average, and was about as often too wide as too narrow.", "r²SCAN+U can choose the wrong magnetic order, or give one to a crystal that really has none.", "With a U, an order of the d orbitals can distort a crystal far more than it really does."], "caution": "The crystal's structure or ground state is in some doubt; see the notes after the results.", "structure": {"cell": {"a": 9.026, "b": 5.745, "c": 6.743, "beta": 92}, "sites": [["Na", "2a", 0, 0, 0], ["V", "2c", 0, 0, 0.5], ["Mo", "4i", 0.3532, 0, 0.2652], ["O", "4i", 0.2179, 0, 0.4452], ["O", "4i", 0.2687, 0, 0.0338], ["O", "8j", 0.0321, 0.2423, 0.708]], "relaxed_in": "r²SCAN+U (U = 1 eV on V and 2.7 eV on Mo)", "starting_structure": "a calculated one from the Alexandria database"}, "values": {"refractive_index_at_long_wavelengths": 2.01, "electronic_permittivity": 4.05, "refractive_index_at_589_nm": 2.1, "refractive_index_at_589_nm_by_polarisation": {"at 20° from c": 2.07, "at 18° from a": 2.1, "along b": 2.13}, "birefringence_at_long_wavelengths": 0.009, "birefringence_at_589_nm": 0.056, "abbe_number": null, "onset_of_direct_absorption_at_1_per_μm_eV": 2.65, "onset_above_band_gap_eV": 0.35, "onset_of_direct_absorption_at_10_per_μm_eV": 3.86, "direct_absorption_at_589_nm_per_μm": 0, "efficiency_of_an_ideal_solar_cell_0.5_μm_thick_by_direct_absorption_percent": 8.0}, "ground_state": {"method": "r²SCAN+U", "program": "dft", "energy_above_hull_meV_per_atom": 22, "magnetic_order": "ferromagnetic", "kind_of_order_is_decided_in_this_method": false}, "notes_on_the_results": {"notes": ["Every transition is moved up by 1.18 eV, which makes the least direct gap 2.55 eV, as in HSE06. The band gap in HSE06 is 2.30 eV, and without phonons nothing is absorbed between the two.", "The transition across r²SCAN+U's least direct gap, at a point near k = (0.44, 0, −0.25), is forbidden or nearly so: its Kane energy 2|p|²/m is under 0.01 eV. No transition at that point up to 3.0 eV higher has a mean Kane energy of 1 eV.", "Some polarisation reaches 1 per μm at 2.61 eV, and at 3.96 eV all of them do, a spread of 1.35 eV. The first polarisation lies along b and the last at 25° from c, 90° apart. In between, the strongest absorption falls back to 0.36 per μm, at 3.12 eV.", "Up to 10 eV, the mean ε₂, smoothed by 0.1 eV, has 5 peaks, of which the lowest in energy and the most prominent are 0.65 at 2.8 eV, 1.7 at 4.0 eV, 2.1 at 5.2 eV and 5.7 at 6.5 eV.", "The mean index rises by 0.1201 from 656 to 486 nm, for an Abbe number of 9.2, which doesn't count, since the crystal absorbs at or near those wavelengths.", "Sunlight (AM1.5G) offers 9.0 mA/cm² above the band gap of 2.30 eV, of which a film 500 nm thick on a mirror, with no reflection at its front, absorbs 4.4 by direct transitions. With only the radiative loss of a perfect absorber with that gap, a film's efficiency would be 8.0%.", "The remaining notes are on the crystal's structure and ground state.", "The crystal's relaxation moved far from the starting structure.", "The crystal's relaxation began in space group P-3m1 with 12 atoms in the primitive cell, and didn't keep that symmetry.", "The magnetic order is undecided, since the lowest states are too close to rank with confidence."]}, "run_times": {"this_property": ["HSE06 single point with band energies (12 atoms, 48 k-points, bands at 7 k-points, spin-polarised): 45 s on 16 vCPUs (Intel Xeon).", "r²SCAN+U single point with independent-particle optics (12 atoms, 288 k-points, 103 bands, k·p interpolation between the k-points, spin-polarised): 59 s on 16 vCPUs (Intel Xeon).", "r²SCAN+U single point with independent-particle optics (12 atoms, 288 k-points, 1 k-point for the optics, 32 empty bands, spin-polarised): 46 s on 16 vCPUs (Intel Xeon).", "Together these used 40 vCPU-minutes."]}}